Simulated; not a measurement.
{"formula": "Sr2EuOsO6", "space_group": "P2_1/c", "property": "refractive index and optical absorption", "method": {"name": "r²SCAN by independent particles, moved to HSE06's gap, without excitons, local fields, phonons or spin–orbit coupling", "program": "dft", "known_error": "Our tests don't cover a spectrum that fails its checks."}, "notes": ["Optical spectrum by independent particles, in the DFT code with r²SCAN, without excitons, local fields, phonons or spin–orbit coupling. Every transition is moved up by 1.99 eV, which makes the least direct gap 2.10 eV, as in HSE06. That is also its band gap.", "The remaining notes are on the crystal's structure and ground state.", "r²SCAN puts Eu's filled 4f levels too high, which narrows the gap of a compound of divalent Eu or closes it, and its volume can be 5% too small. It also binds trivalent Eu too weakly, by about 0.6 eV for each Eu atom beyond its usual error, in our test against measurement.", "Beside the open 4f shell of trivalent Ce, Eu or Yb, the gap in r²SCAN usually opens at the 4f levels, and was 4 to 8 times too narrow in our tests on five oxides.", "The magnetic orders were compared without spin–orbit coupling, which is strong on Os, and can change which is lowest.", "r²SCAN can choose the wrong magnetic order, or give one to a crystal that really has none."], "caution": "Some of these results are doubtful; see the notes after them.", "structure": {"cell": {"a": 5.816, "b": 5.904, "c": 10.05, "beta": 124.8}, "sites": [["Sr", "4e", 0.2609, 0.0414, 0.7505], ["Eu", "2a", 0, 0, 0], ["Os", "2d", 0.5, 0, 0.5], ["O", "4e", 0.1881, 0.0248, 0.2709], ["O", "4e", 0.2731, 0.6919, 0.0418], ["O", "4e", 0.3591, 0.23, 0.0465]], "relaxed_in": "r²SCAN", "starting_structure": "a guess, made by putting other elements into another crystal's structure, and relaxing or resizing it with learned potentials"}, "values": {"refractive_index_at_589_nm": null, "onset_of_direct_absorption_at_1_per_μm_eV": null}, "ground_state": {"method": "r²SCAN", "program": "dft", "energy_above_hull_meV_per_atom": 0, "magnetic_order": "antiferromagnetic"}, "notes_on_the_results": {"notes": ["The unshifted direct gap is under 0.15 eV. The dipoles grow as one over that gap, and a shift doesn't shrink them, so the absorption near the edge can be far too high. So none of the figures in these notes is given as a value.", "The transition across r²SCAN's least direct gap is weak: its Kane energy 2|p|²/m is 0.04 eV, as a mean over polarisations. That is summed over the 2 transitions within about 0.03 eV of the lowest. No transition at that point up to 3.0 eV higher has a mean Kane energy of 1 eV. But absorption is strong just above that gap, from transitions at other k-points, so this one doesn't describe the edge, which is given no Kane energy.", "Averaged over polarisations, absorption reaches 1 per μm (10⁴ cm⁻¹) at 2.10 eV, which is at the band gap of 2.10 eV, and 10 per μm at 2.11 eV. At 589 nm (2.10 eV) it is 8.4 per μm.", "The polarisations' onsets lie close together: their spread, from where one reaches 1 per μm to where all do, is 0.07 eV.", "Up to 9 eV, the mean ε₂, smoothed by 0.1 eV, has 5 peaks, of which the lowest in energy and the most prominent are 9.1 at 2.4 eV, 2.9 at 3.8 eV, 1.5 at 4.7 eV and 5.7 at 6.0 eV.", "With the ions held, the mean permittivity is 5.72 in the static limit, for a long-wave index of 2.39 and a birefringence of 0.348. At 589 nm the mean refractive index is 3.92 (2.37 at 43° from a, 3.86 at 29° from c and 5.06 at 57° from b), with a birefringence of 2.687. That photon's energy lies above the direct gap, so the index there is the real part of a complex one, and can change fast with the wavelength. The mean index doesn't rise from 656 nm to 486, where it is 2.91 and 1.91, so it has no Abbe number.", "Sunlight (AM1.5G) offers 12.6 mA/cm² above the band gap of 2.10 eV, of which a film 500 nm thick on a mirror, with no reflection at its front, absorbs 12.3. With only the radiative loss of a perfect absorber with that gap, the film's efficiency would be 20.3%.", "The shift exceeds the gap that it corrects, so the strength of the absorption near the edge is uncertain. In a magnet one shift for all transitions is crude, and those within an ion's own shell, which colour many such crystals, are missing. Its magnetic order, with its orbitals, has less symmetry than the given structure, and so adds to any difference between polarisations. Domains, or warmth, would average that part out. If p, d or f levels of Os form a band edge, spin–orbit coupling mixes them, which can brighten a weak or forbidden transition, though not one that parity forbids. r²SCAN misplaces the f levels of Eu, so the transitions from or to them are unreliable.", "HSE06 can hold up moments and open a false gap in a compound of a 4d or 5d metal that is really a metal, as many ruthenates and molybdates are.", "The remaining notes are on the crystal's structure and ground state.", "Its Eu has a moment of about 6 μB, which marks it as trivalent, or nearly so. The real trivalent ion has no moment in its ground state, since its orbital moment, which is left out here, cancels its spin. r²SCAN also puts its one empty majority-spin 4f level at or just above the Fermi level, which closes any real gap or makes it far too narrow.", "The ground state's band edges weren't searched for again with spin–orbit coupling, so its gap with that may be too wide."]}, "run_times": {"this_property": ["HSE06 single point with band energies (40 atoms, 16 k-points, bands at 4 k-points, spin-polarised): 3.1 min on 32 vCPUs (Intel Xeon).", "r²SCAN single point with independent-particle optics (40 atoms, 192 k-points, 96-point k-mesh for the optics, 407 bands, k·p interpolation between the k-points, spin-polarised): 13 min on 16 vCPUs (Intel Xeon).", "r²SCAN single point with independent-particle optics (40 atoms, 192 k-points, 1 k-point for the optics, 154 empty bands, spin-polarised): 20 min on 16 vCPUs (Intel Xeon).", "Together these used 11 vCPU-hours."]}}